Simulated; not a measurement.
{"formula": "HfZrO4", "space_group": "P-1", "property": "a dopant's or impurity's charge states, levels and formation energy", "of": {"defect": "interstitial Na"}, "series": ["Guests between the atoms in HfZrO4 (P-1)", "Na between the atoms in different crystals"], "results": {"r²SCAN": {"method": {"name": "r²SCAN supercell at one k-point, searched from several starting structures in PBEsol, corrected for its size, and set against HSE06's band edges, with the energies of the states that are stable or nearly so from a larger supercell of 144 atoms", "program": "VASP 6.6.1 for the supercells and the alignment of the band edges, and our DFT code for the host's permittivities, gap in HSE06 and competing phases, with our own scripts for the search, the relaxations and the size correction", "known_error": "As it's run here, against 10 measured levels of interstitials (all in Si or Ge), this method was 0.08 eV off on average, or 7% of the gap (18% at worst), where guessing mid-gap is 27% off. Any that it didn't find in the gap (2) count as at its edge. That passed our mark. The tests of the method as it's run here weren't blind: the calculation, and our rules for which values count, were refined after results on those cases had been seen, though nothing was fitted to them. Formation energies were checked only for 8 interstitial 3d metals in Si, and were 0.43 eV (16%) from measured ones on average, and mostly too low.", "formation_energies": "They are VASP's, all raised by 0.05 eV, which is our DFT code's difference from it on single points at a charge of +1, each with its own elements. That is because VASP's PAW files here are lighter."}, "values": {"host_band_gap_in_HSE06_eV": 5.38, "stable_charges": [1, 0], "further_charges_may_be_stable": true, "transition_levels": [{"charges": "+1/0", "rests_on": "the carrier's orbital in the distorted cell without it, which avoids self-interaction", "above_valence_band_eV": 4.9, "below_conduction_band_eV": 0.48, "kind": "electron localised at the defect"}], "formation_energy_with_fermi_level_at_valence_band_top_eV": {"+1": -1.7, "0": 3.19}, "formation_energy_with_fermi_level_in_mid_gap_eV": 0.99, "growth_for_these_energies": {"favours_the_defect": "most", "chemical_potentials_from_elements_at_0_K_eV": {"Na": -0.13}, "in_equilibrium_with": ["solid Na₂HfO₃ (structure by analogy)", "solid ZrO (structure by analogy)", "solid ZrO₂ from the Materials Project", "solid HfO₂ from the Materials Project"]}, "unpaired_electrons": {"+1": 0, "0": 1}, "capture_of_a_carrier": {"charge_before": 0, "captures": "hole", "zero_phonon_line_eV": 4.9, "relaxation_energy_eV": 0.74, "mean_phonon_energy_meV": 69, "huang_rhys_factor": 10.7, "classical_barrier_to_nonradiative_capture_eV": 5.81, "emission_peak_if_radiative_eV": 4.15, "emission_width_at_300_K_eV": 0.57}}, "bader_charges": {"method": "Bader's partition of r²SCAN's density in our DFT code, on VASP's structures and spins, in units of e. They are usually much smaller than formal charges.", "by_the_cell's_charge": {"+1": {"guest": 0.82, "nearest_neighbours": [{"element": "Hf", "count": 1, "mean_charge": 2.69, "in_the_perfect_crystal": 2.73}, {"element": "O", "count": 5, "mean_charge": -1.37, "in_the_perfect_crystal": -1.34}]}}}, "second_code": {"method": "Our DFT code repeated the stable states in r²SCAN as single points on VASP's structures and spins, with its own PAW files and its own energies of the elements. It then searched each for a lower electronic state, with the spin free and the atoms held. The structures, the band edges, any change in a larger supercell and any hydrogen-like estimate are taken from the first calculation, so those aren't checked. For a localised carrier only the closed shell at its structure was repeated, since its energy is taken from that.", "levels_above_valence_band": {"(+1/0)": {"VASP_eV": 4.9, "dft_eV": 4.91, "difference_as_percent_of_the_gap": 0.3}}, "formation_energy_from_the_elements_in_mid_gap": {"VASP_eV": 0.8, "dft_eV": 0.86, "difference_as_percent": 6.6}, "search_by_charge": {"+1": "It found no state more than 0.05 eV lower."}}}, "HSE06": {"method": {"name": "HSE06 supercell at one k-point, with the atoms relaxed from where r²SCAN left them after a search in PBEsol, and corrected for its size, with r²SCAN's changes of energy in a larger supercell of 144 atoms", "program": "Our DFT code, after the semilocal runs in VASP 6.6.1, with our own scripts for the search, the relaxations and the size correction", "known_error": "As it's run here, against 9 measured levels of interstitials (all in Si or Ge), this method was 0.13 eV off on average, or 12% of the gap (28% at worst), where guessing mid-gap is 26% off. Any that it didn't find in the gap (2) count as at its edge. That missed our pass mark, since it lacked over a fifth of the levels. It gave no value for 1 more. The tests of the method as it's run here weren't blind: the calculation, and our rules for which values count, were refined after results on those cases had been seen, though nothing was fitted to them."}, "values": {"host_band_gap_eV": 5.45, "stable_charges": [1, 0], "further_charges_may_be_stable": true, "transition_levels": [{"charges": "+1/0", "above_valence_band_eV": 5.07, "below_conduction_band_eV": 0.38}], "capture_of_a_carrier": {"charge_before": 0, "captures": "hole", "zero_phonon_line_eV": 5.07, "relaxation_energy_eV": 0.98, "mean_phonon_energy_meV": null, "huang_rhys_factor": null, "classical_barrier_to_nonradiative_capture_eV": null, "emission_peak_if_radiative_eV": 4.08, "emission_width_at_300_K_eV": 0.64}}}, "DD-RSH-CAM": {"method": {"name": "DD-RSH-CAM supercell at one k-point, with the atoms relaxed from where r²SCAN left them after a search in PBEsol, and corrected for its size, with r²SCAN's changes of energy in a larger supercell of 144 atoms", "program": "Our DFT code, after the semilocal runs in VASP 6.6.1, with our own scripts for the search, the relaxations and the size correction", "known_error": "As it's run here, against 9 measured levels of interstitials (all in Si or Ge), this method was 0.23 eV off on average, or 20% of the gap (54% at worst), and mostly too high, where guessing mid-gap is 26% off. Any that it didn't find in the gap (2) count as at its edge. That missed our pass mark, since it lacked over a fifth of the levels. It gave no value for 1 more. The tests of the method as it's run here weren't blind: the calculation, and our rules for which values count, were refined after results on those cases had been seen, though nothing was fitted to them."}, "values": {"host_band_gap_eV": 6.53, "stable_charges": [1, 0], "further_charges_may_be_stable": true, "transition_levels": [{"charges": "+1/0", "above_valence_band_eV": 5.8, "below_conduction_band_eV": 0.73}], "capture_of_a_carrier": {"charge_before": 0, "captures": "hole", "zero_phonon_line_eV": 5.8, "relaxation_energy_eV": 1.05, "mean_phonon_energy_meV": null, "huang_rhys_factor": null, "classical_barrier_to_nonradiative_capture_eV": null, "emission_peak_if_radiative_eV": 4.75, "emission_width_at_300_K_eV": 0.67}}}}, "agreement": "The functionals r²SCAN, HSE06 and DD-RSH-CAM agree that this defect can turn positive (a donor level), and that it is stable at a charge of +1 and 0. A level counts here however deep it is, and needn't dope the crystal. Further charges may be stable in each. The one level that can be compared is (+1/0): r²SCAN, HSE06 and DD-RSH-CAM put it 91%, 93% and 89% of the way up their gaps, and differ by 4% of the gap. These results aren't independent: the hybrids start from r²SCAN's structures and spins, or from each other's, and try no other charge, and r²SCAN takes HSE06's band edges.", "formation_energy_from_the_elements_in_mid_gap": {"about": "The guest comes from its element at 0 K, and any atom that it replaces returns to its own, so no compound limits their chemical potentials. The Fermi level is in the middle of HSE06's gap, and each method has its own lowest charge there. The elements have r²SCAN's structures and magnetic orders in each method, but for weak moments and moves worth under 0.05 eV, and any change that r²SCAN found in a larger supercell is added in each. Unless it's noted otherwise, the r²SCAN and rev-vdW-DF2 values are VASP's, shifted by our DFT code's difference from it on single points in r²SCAN. The HSE06 value comes from the same code and supercells as its levels, with no dispersion forces. The rev-vdW-DF2 value comes from single points in VASP on r²SCAN's structures and spins, at each charge within 0.5 eV of the lowest in r²SCAN. HSE06's and rev-vdW-DF2's formation energies haven't been checked against measurements.", "r²SCAN": {"program": "VASP, shifted towards our DFT code", "charge": 1, "energy_eV": 0.86}, "HSE06": {"program": "our DFT code", "charge": 1, "energy_eV": 1.07, "by_charge_with_fermi_level_at_valence_band_top_eV": {"+1": -1.66, "0": 3.41}}, "rev-vdW-DF2": {"program": "VASP, shifted towards our DFT code", "charge": 1, "energy_eV": 1.05}, "agreement": {"on_the_sign": "they agree", "spread_eV": 0.21, "spread_as_percent_of_the_mean_size": 21}}, "explaining_quantities": {"about": "These are for the first supercell, and the charges that came out stable, except those whose energy is only an estimate. Each functional relaxes from the last one's structure, and stops once it's predicted to gain under 8 meV more (16 in r²SCAN, after its first step), so distances may be a few hundredths of an Å off its own minimum, or still the last one's. One k-point can split bonds that should be equal, by as much as 6% for a soft centre in a narrow gap, and so a splitting of that size doesn't show a real distortion. A guest's move off its site may be false too. Orbitals are Kohn–Sham ones at the supercell's one k-point, which misses the band edges, and count from that functional's own valence-band top with no correction for the cell's charge, so they aren't transition levels. The nearest atoms needn't all be bonded.", "host_band_edges_on_r²SCAN's_structure_with_the_mean_potentials_aligned": {"r²SCAN": {"valence_band_top_eV": 0.0, "conduction_band_bottom_eV": 4.29}, "HSE06": {"valence_band_top_eV": -0.7, "conduction_band_bottom_eV": 4.68}}, "host_static_permittivity_in_r²SCAN_principal_values": [15.5, 19.6, 21.4], "r²SCAN": {"moments_and_shares": "within VASP's atomic spheres", "by_charge": {"+1": {"no_atom_moved_in_this_functional": true, "nearest_atoms_Å": {"O": [2.04, 2.04, 2.14, 2.22, 2.24], "Hf": [2.46]}, "largest_move_of_a_host_atom_Å": 0.25, "the_cell's_moment_μB": 0, "highest_filled_orbital": {"eV": -0.09, "percent_on_the_guest": 0}, "lowest_empty_orbital": {"eV": 4.45, "percent_on_the_guest": 0}}, "0": {"nearest_atoms_Å": {"O": [2.06, 2.06, 2.17, 2.2, 2.22], "Hf": [2.46]}, "largest_move_of_a_host_atom_Å": 0.26, "percent_of_the_trapped_carrier_on_the_guest": 1}}}, "HSE06": {"moments_and_shares": "Hirshfeld's and Voronoi's, in our DFT code", "by_charge": {"+1": {"nearest_atoms_Å": {"O": [2.04, 2.05, 2.15, 2.21, 2.25], "Hf": [2.45]}, "largest_move_of_a_host_atom_Å": 0.25, "the_cell's_moment_μB": 0, "highest_filled_orbital": {"eV": -0.09, "percent_on_the_guest": 0}, "lowest_empty_orbital": {"eV": 5.64, "percent_on_the_guest": 1}}, "0": {"nearest_atoms_Å": {"O": [2.05, 2.07, 2.18, 2.18, 2.2], "Zr": [2.47]}, "largest_move_of_a_host_atom_Å": 0.35, "the_cell's_moment_μB": 1, "moment_on_the_guest_μB": 0.01, "highest_filled_orbital": {"eV": 4.32, "percent_on_the_guest": 2}, "lowest_empty_orbital": {"eV": 5.61, "percent_on_the_guest": 1}}, "-1": {"is_settled": false, "nearest_atoms_Å": {"O": [2.07, 2.09, 2.16, 2.17, 2.2], "Zr": [2.5]}, "largest_move_of_a_host_atom_Å": 0.46, "the_cell's_moment_μB": 0, "highest_filled_orbital": {"eV": 4.38, "percent_on_the_guest": 1}, "lowest_empty_orbital": {"eV": 5.58, "percent_on_the_guest": 0}}}}, "DD-RSH-CAM": {"moments_and_shares": "Hirshfeld's and Voronoi's, in our DFT code", "by_charge": {"+1": {"nearest_atoms_Å": {"O": [2.03, 2.04, 2.15, 2.19, 2.27], "Hf": [2.44]}, "largest_move_of_a_host_atom_Å": 0.25, "the_cell's_moment_μB": 0, "highest_filled_orbital": {"eV": -0.11, "percent_on_the_guest": 0}, "lowest_empty_orbital": {"eV": 6.71, "percent_on_the_guest": 1}}, "0": {"nearest_atoms_Å": {"O": [2.04, 2.07, 2.16, 2.2, 2.2], "Zr": [2.45]}, "largest_move_of_a_host_atom_Å": 0.35, "the_cell's_moment_μB": 1, "moment_on_the_guest_μB": 0.02, "highest_filled_orbital": {"eV": 4.68, "percent_on_the_guest": 2}, "lowest_empty_orbital": {"eV": 6.7, "percent_on_the_guest": 1}}, "-1": {"is_settled": false, "nearest_atoms_Å": {"O": [2.06, 2.08, 2.16, 2.16, 2.2], "Zr": [2.49]}, "largest_move_of_a_host_atom_Å": 0.47, "the_cell's_moment_μB": 0, "highest_filled_orbital": {"eV": 4.78, "percent_on_the_guest": 2}, "lowest_empty_orbital": {"eV": 6.65, "percent_on_the_guest": 0}}}}}, "structure": {"host": {"relaxed_in": "r²SCAN", "relaxed_by": "our DFT code", "cell": {"a": 5.133, "b": 5.204, "c": 5.312, "alpha": 89.89, "beta": 80.57, "gamma": 89.85}, "sites": [["Hf", "2i", 0.2229, 0.4587, 0.2084], ["Zr", "2i", 0.2246, 0.0427, 0.7095], ["O", "2i", 0.0505, 0.7554, 0.9784], ["O", "2i", 0.052, 0.7403, 0.4782], ["O", "2i", 0.4289, 0.167, 0.3435], ["O", "2i", 0.4318, 0.3345, 0.8447]], "starting_structure": "an ordered model of a disordered alloy, made by putting other elements into a structure from the Materials Project or the Crystallography Open Database and relaxing it with the learned potential PET-OMat"}, "defect_in_r²SCAN": {"supercell_vectors_Å": [[-6.006, 5.199, -5.218], [-6.042, -5.209, -5.214], [-3.35, 0.023, 10.493]], "the_16_nearest_atoms_from_the_guest_by_charge_Å": {"+1": [["O", -1.13, -1.59, -0.62], ["O", -0.56, 1.16, -1.59], ["O", 1.82, -1.02, 0.46], ["O", 0.05, 1.91, 1.13], ["O", -0.51, -0.63, 2.09], ["Hf", 1.32, 0.47, 2.02], ["Hf", -2.33, 0.01, -1.33], ["O", 2.31, 1.45, 0.2], ["O", 1.32, -1.08, -2.16], ["Zr", 0.76, 2.65, -0.82], ["Zr", 0.71, -2.68, -0.84], ["Zr", -1.76, -2.18, 1.4], ["O", -2.82, 1.44, 0.17], ["Hf", 2.97, 0.0, -1.23], ["O", 1.84, 1.54, -2.43], ["O", -0.03, -3.26, 1.09]], "0": [["O", -1.08, -1.63, -0.64], ["O", -0.55, 1.09, -1.65], ["O", 1.84, -1.06, 0.42], ["O", 0.13, 1.88, 1.13], ["O", -0.46, -0.67, 2.07], ["Hf", 1.38, 0.43, 1.99], ["Hf", -2.27, -0.03, -1.4], ["O", 1.37, -1.13, -2.21], ["Zr", 0.85, 2.59, -0.82], ["O", 2.5, 1.38, 0.25], ["Zr", 0.76, -2.71, -0.88], ["O", -2.77, 1.39, 0.13], ["Zr", -1.71, -2.22, 1.38], ["Hf", 2.99, -0.02, -1.27], ["O", 0.02, -3.29, 1.06], ["O", 1.92, 1.49, -2.48]]}}}, "notes": {"on all the methods": ["Charges from +1 to −1 were calculated, in a supercell of 72 atoms whose images lie 9.5 Å apart. There, at one mean-value k-point, away from Γ, VASP relaxed 59 defect structures with PBEsol, and then, with r²SCAN, the best at each charge that the defect held. A relaxation stops, often at its first step in the second functional, once it is predicted to gain under 4 meV more in the first or 8 meV in the second (16 after its first step), and that gain is counted. One that runs out of steps may have up to 50 meV left. The size correction (after Kumagai and Oba) uses a static permittivity of 16 to 21 by axis. Of the structures in PBEsol, 28 began from random places, at charges of +1, 0 and −1, and ten of these came to no usable end. Where PBEsol left other forms near the best there, the lowest few were relaxed in r²SCAN too. Last, three in PBEsol began from the best structure of a nearby charge. That stage found no clearly lower state that is counted.", "Only its likeliest places and some random ones were calculated, so a lower one may have been missed.", "A guest that takes a host atom's site, and leaves that atom between the others, can count as this defect too, but the search often misses such forms. The values aren't compared with those of the two as separate defects, which may cost less.", "Only the nearest neighbours are listed, so longer bonds may be left out.", "Every value leaves out spin–orbit coupling, which in r²SCAN hardly changes the host's gap.", "The host was relaxed with its symmetry kept. On a coarser k-mesh that both codes took, VASP's gap with the supercell's PAW files differs from our DFT code's in HSE06 by −0.027 eV (−0.5%), and in DD-RSH-CAM by −0.047 eV (−0.7%). The conduction-band bottom is set by our DFT code's gap, so depths below it from VASP's cells would change by as much against VASP's own.", "DD-RSH-CAM's share of exact exchange comes from the electronic permittivity in r²SCAN, and wasn't made self-consistent. Fitted to the screening in the random-phase approximation on r²SCAN's bands, its inverse range is 1.49 Å⁻¹.", "The search can still miss a lower structure. In 91 settled defects of a random sample, twelve further random starting structures at each charge that they held lowered the least energy at some Fermi level by over 0.1 eV in 11, in r²SCAN's first supercell. The median of those falls was 0.4 eV (17% of the gap), and the largest 1.9 eV. Counting unstable charges too, 27 of 424 states fell by over 0.1 eV. This record's values include no such further random structures.", "To scale any error here, 0.1 eV is 1.9% of this crystal's gap in HSE06. The tests and other runs of ours that the methods' notes cite mostly used earlier builds of the programs."], "on r²SCAN": ["Aligned by the mean electrostatic potential, HSE06's valence-band top lies 0.70 eV below r²SCAN's, and its conduction-band bottom 0.39 eV above r²SCAN's, whose gap is 4.29 eV with the supercell's settings. Unless it is said below, a deep level stays put while those edges move, so its depth changes by that edge's shift.", "With r²SCAN, VASP also relaxed the states that are stable or nearly so in a larger supercell, of 144 atoms whose images lie 12.4 Å apart, and corrected them likewise. That changed their energies by −0.01 eV at +1 and +0.02 eV at 0 with the electron trapped. The results include those changes, while the structures and the relaxation that follows a capture are the first cell's. Any other charge takes the change of the nearest one that was repeated without a trapped carrier. Counting from the valence-band top, the first cell alone gave (+1/0) at 4.87 eV.", "At the level (+1/0) the electron is localised on a single Zr (one with 7 O neighbours). Its energy is taken from the orbital that it fills, in the distorted cell with that orbital empty, since r²SCAN would spread it out, and moves with the conduction-band bottom from r²SCAN to HSE06. It isn't clear whether one of its orbitals shifts with a band edge from r²SCAN to HSE06, which leaves its acceptor level (between 5.04 and 5.38 eV above the valence-band top) unsettled.", "At a charge of +1, it has 5 O at 2.04 to 2.24 Å and 1 Hf at 2.46 Å. At a charge of 0 the defect has the localised electron. 59% of its orbital is on one Zr, with 8% on another Zr nearby. The first Zr's 7 bonds to O, of 2.04 to 2.24 Å, lengthen by between 0.00 and 0.09 Å.", "From its element at 0 K, whatever else that would form, it costs 0.13 eV less.", "At a charge of 0 the defect can capture a hole from the valence-band top, which frees 4.90 eV. The atoms then move, by 1.6 amu^½ Å in mass-weighted distance, and give 0.74 eV to phonons, so the emission peaks at 4.15 eV. Of that relaxation, 0.30 eV is the correction for the cell's size, mostly for the ions' polarisation beyond it. The motion and its forces are only those within the cell. By the forces that set off that motion, the phonons' mean energy is 69 meV, and so the Huang–Rhys factor is 11. That makes the band 0.53 eV wide at half its height in the cold, and 0.57 eV at 300 K. The two states' parabolas cross 5.8 eV up, which is the classical barrier to capture without light. Any error in HSE06's gap passes into these energies. Stiff modes rule the phonons' mean energy, so the Huang–Rhys factor is a lower bound. The hole is taken from its band's edge, though by this method it first traps itself in this crystal, by 0.35 eV, which would lower the zero-phonon line by as much. In our tests of an earlier version of this method in GaN, emission peaks were 0.15 to 0.9 eV too low, or 4 to 26% of its gap.", "By this method an electron also traps itself in the perfect crystal, by 0.17 eV, so no more than the rest of its depth binds it to the defect.", "O₂ is taken as no richer than at 1000 K and 1 bar, and all else is at 0 K. With the Fermi level less than 1.70 eV above the valence-band top its energy is below zero, so it would form until it had pushed the Fermi level back.", "HSE06 often makes so wide a gap too narrow, by a few tenths of an eV or, in the widest, by over 2 eV, so levels may lie further from one edge or both than is given, and one just inside the true gap may be missed. The edges' error also passes into the formation energies of charged states, and of those with a shallow or localised carrier.", "The chemical potentials rest on energies at 0 K in r²SCAN, by our DFT code, of the elements, the host and any competing phases, each relaxed within its symmetry and searched for lower magnetic states in small cells. Those phases were picked from lists of known and predicted crystals by earlier calculations and learned potentials' estimates, so one may have been missed. Unmeasured cells that seem to be only the host with a little of the guest weren't counted.", "The potentials depend on a compound of which our lists have no measured structure. If it isn't really so stable, the defect would usually cost less."], "on HSE06": ["Our DFT code then relaxed the perfect cell and four of the defect's structures in HSE06, on the same lattice. The perfect cell's atoms moved by up to 0.02 Å, which gained 0.10 eV, and the defect's structures were given the same moves beforehand. The valence-band top and the gap of 5.45 eV are HSE06's by our DFT code for the crystal's own cell, whose atoms were relaxed likewise, but on a k-mesh and with its symmetry kept. That widened the gap by 0.07 eV.", "A charge more negative than 0 would be unusual for this defect, and isn't counted.", "At each structure's end our DFT code searched for a lower electronic state, with the net spin free. The atoms were held in that search, so it can miss a state that is lower only once they have moved. For the states that count it found none more than 0.03 eV lower.", "With r²SCAN, VASP also relaxed the states that are stable or nearly so in a larger supercell, of 144 atoms whose images lie 12.4 Å apart, and corrected them likewise. That changed their energies by −0.01 eV at +1 and +0.02 eV at 0. HSE06 wasn't run in that cell, and its energies at those charges are given the same changes. Any other charge takes the change of the nearest one that was repeated without a trapped carrier. Where its own electron is spread and not trapped, that state takes the change of the one without it.", "As the Fermi level rises through the gap, the defect's charge seems to go from +1 to 0, then −1. (+1/0) lies 5.07 eV above the valence-band top and 0.38 eV below the conduction-band bottom. (0/−1) isn't settled, and came out 5.15 eV above the valence-band top and 0.30 eV below the conduction-band bottom.", "Counting from the valence-band top, the study from r²SCAN's energies, in HSE06's gap of 5.38 eV on r²SCAN's structure, has (+1/0) at 4.90 eV. That study's energy at a charge of 0 isn't plain r²SCAN's, whose self-interaction tends to spread a carrier. The trapped electron's energy is taken from its orbital, as calculated in the same structure without that carrier.", "At a charge of +1, it has 5 O at 2.04 to 2.25 Å and 1 Hf at 2.45 Å. At a charge of 0, with one unpaired electron and 46% of the atoms' spin on one Zr, it has 5 O at 2.05 to 2.20 Å and 1 Zr at 2.47 Å. At a charge of −1, it has 5 O at 2.07 to 2.20 Å and 1 Zr at 2.50 Å.", "The defect's own relaxation in HSE06 gained 0.01 eV at +1, 0.01 eV at 0 and 0.03 eV at −1. With self-interaction taken out, the study in r²SCAN traps an electron 0.48 eV from the conduction-band bottom, at a charge of 0. Methods can differ by half an eV or more on such a carrier, even on one structure.", "At a charge of 0 the defect can capture a hole from the valence-band top, which frees 5.07 eV. The atoms then rearrange, by 17.5 amu^½ Å in mass-weighted distance, and give 0.98 eV to phonons, so the emission peaks at 4.08 eV. Of that relaxation, 0.31 eV is the correction for the cell's size, mostly for the ions' polarisation beyond it. The motion and its forces are only those within the cell. An atom moves by 1.5 Å or more, even to the nearest copy of the final structure. Any error in HSE06's gap passes into these energies. One pair of parabolas doesn't describe so long a move, so the phonons' energy, the Huang–Rhys factor and the barrier can't be trusted. This hybrid's light, as it's calculated here, wasn't checked against measurement.", "At a charge of −1 the defect has more electrons than its kind usually holds. The extra electrons may be trapped on the host's atoms beside it, and no run shows whether they would be lower if trapped far away.", "HSE06 often makes so wide a gap too narrow, by a few tenths of an eV or, in the widest, by over 2 eV, so levels may lie further from one edge or both than is given, and one just inside the true gap may be missed."], "on DD-RSH-CAM": ["Our DFT code then relaxed the perfect cell and four of the defect's structures in DD-RSH-CAM, on the same lattice. The perfect cell's atoms moved by up to 0.06 Å, which gained 0.20 eV, and the defect's structures were given the same moves beforehand. The valence-band top and the gap of 6.53 eV are DD-RSH-CAM's by our DFT code for the crystal's own cell, whose atoms were relaxed likewise, but on a k-mesh and with its symmetry kept. That widened the gap by 0.14 eV. DD-RSH-CAM's share of exact exchange falls from 100% at short range to 21% at long range, which is the inverse of the crystal's electronic permittivity, and is half way between at 0.3 Å. Where a band edge is made of d levels whose shell isn't full, DD-RSH-CAM's gap can be far too wide: by 1 to 3 eV in the monoxides from MnO to NiO (Liu et al., 2020, J. Phys.: Condens. Matter 32, 015502). In our tests it is 0.7 eV too wide in TiO₂, whose shell is empty, and in LiCoO₂, whose cobalt has no moment, it is 6.5 eV where HSE06 gives 4.2.", "A charge more negative than 0 would be unusual for this defect, and isn't counted.", "At each structure's end our DFT code searched for a lower electronic state, with the net spin free. The atoms were held in that search, so it can miss a state that is lower only once they have moved. For the states that count it found none more than 0.03 eV lower.", "With r²SCAN, VASP also relaxed the states that are stable or nearly so in a larger supercell, of 144 atoms whose images lie 12.4 Å apart, and corrected them likewise. That changed their energies by −0.01 eV at +1 and +0.02 eV at 0. DD-RSH-CAM wasn't run in that cell, and its energies at those charges are given the same changes. Any other charge takes the change of the nearest one that was repeated without a trapped carrier. Where its own electron is spread and not trapped, that state takes the change of the one without it.", "As the Fermi level rises through the gap, the defect's charge seems to go from +1 to 0, then −1. (+1/0) lies 5.80 eV above the valence-band top and 0.73 eV below the conduction-band bottom. (0/−1) isn't settled, and came out 5.92 eV above the valence-band top and 0.60 eV below the conduction-band bottom.", "Counting from the valence-band top, the study from r²SCAN's energies, in HSE06's gap of 5.4 eV, has (+1/0) at 4.90 eV. That puts (+1/0) 0.48 eV below HSE06's conduction-band bottom. That study's energy at a charge of 0 isn't plain r²SCAN's, whose self-interaction tends to spread a carrier. The trapped electron's energy is taken from its orbital, as calculated in the same structure without that carrier.", "At a charge of +1, it has 5 O at 2.03 to 2.27 Å and 1 Hf at 2.44 Å. At a charge of 0, with one unpaired electron and 52% of the atoms' spin on one Zr, it has 5 O at 2.04 to 2.20 Å and 1 Zr at 2.45 Å. At a charge of −1, it has 5 O at 2.06 to 2.20 Å and 1 Zr at 2.49 Å.", "The defect's own relaxation in DD-RSH-CAM gained 0.02 eV at +1, 0.05 eV at 0 and 0.08 eV at −1. With self-interaction taken out, the study in r²SCAN traps an electron 0.48 eV from the conduction-band bottom, at a charge of 0. Methods can differ by half an eV or more on such a carrier, even on one structure.", "At a charge of 0 the defect can capture a hole from the valence-band top, which frees 5.80 eV. The atoms then rearrange, by 17.5 amu^½ Å in mass-weighted distance, and give 1.05 eV to phonons, so the emission peaks at 4.75 eV. Of that relaxation, 0.31 eV is the correction for the cell's size, mostly for the ions' polarisation beyond it. The motion and its forces are only those within the cell. An atom moves by 1.5 Å or more, even to the nearest copy of the final structure. Any error in DD-RSH-CAM's gap passes into these energies. One pair of parabolas doesn't describe so long a move, so the phonons' energy, the Huang–Rhys factor and the barrier can't be trusted. This hybrid's light, as it's calculated here, wasn't checked against measurement.", "At a charge of −1 the defect has more electrons than its kind usually holds. The extra electrons may be trapped on the host's atoms beside it, and no run shows whether they would be lower if trapped far away."]}, "run_times": ["HSE06 single point, with a search for lower states, in our DFT code, 2 runs (72 to 73 atoms): 160 to 932 s each on 8 vCPUs (AMD EPYC, Intel Xeon).", "HSE06 relaxation, with a search for lower states, in our DFT code, 6 runs (72 to 73 atoms): 549 to 1,618 s each on 8 vCPUs (AMD EPYC, Intel Xeon).", "HSE06 band edges of the host in our DFT code (12 atoms): 26 s on 16 vCPUs (AMD EPYC).", "HSE06 relaxation of the host's own cell in our DFT code (12 atoms): 180 s on 8 vCPUs (Intel Xeon).", "HSE06 band edges of the host in our DFT code (12 atoms): 40 s on 8 vCPUs (AMD EPYC).", "DD-RSH-CAM single point, with a search for lower states, in our DFT code, 2 runs (72 to 73 atoms): 312 to 788 s each on 8 vCPUs (AMD EPYC, Intel Xeon).", "DD-RSH-CAM relaxation, with a search for lower states, in our DFT code, 6 runs (72 to 73 atoms): 1,055 to 4,912 s each on 8 vCPUs (AMD EPYC, Intel Xeon).", "DD-RSH-CAM band edges of the host in our DFT code (12 atoms): 32 s on 16 vCPUs (AMD EPYC).", "DD-RSH-CAM relaxation of the host's own cell in our DFT code (12 atoms): 278 s on 8 vCPUs (Intel Xeon).", "DD-RSH-CAM band edges of the host in our DFT code (12 atoms): 132 s on 8 vCPUs (AMD EPYC).", "HSE06 single point of a reference in our DFT code (1 atoms): 18 s on 8 vCPUs (AMD EPYC).", "r²SCAN single point, with a search for lower states, in our DFT code, 3 runs (72 to 73 atoms): 54 to 158 s each on 8 vCPUs (AMD EPYC, Intel Xeon).", "r²SCAN single point of a reference in our DFT code (1 atoms): 4 s on 8 vCPUs (AMD EPYC)."]}